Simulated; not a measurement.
{"fragment": "CoH(PF3)3", "formula": "CoP3HF9", "face": "CoSi₂(111)", "about": "Part of a network of reactions for the thermal atomic layer deposition of CoSi2 on itself. The slab was cut from the crystal at rev-vdW-DF2's lattice (a = 5.349 Å), and is 10.7 Å thick, with its lowest 50% of atoms held and Si outermost. In rev-vdW-DF2 it had the lowest surface energy of 18 endings of 9 low-index faces that aren't polar, each in its smallest cell, at chemical potentials midway between those of the film's equilibria with its two neighbouring solids. In rev-vdW-DF2's tests of this slab with Cl, CO and an adatom, a finer k-mesh than the energies' moved an energy of adsorption by up to 0.02 eV (1.6%), a wider cell (where the site was the same) by 0.01 eV (1.2%), and more held layers by 0.09 eV (7.5%), where the percentages are of those energies' mean size.", "method": "Plane-wave PAW DFT. rev-vdW-DF2 made the structures and vibrations, from starts that learned potentials proposed, and r²SCAN+rVV10, optB88-vdW and RPBE are single points on those structures. optB88-vdW is close kin to rev-vdW-DF2, so their agreement shows little, and RPBE has no dispersion, so it binds large fragments too weakly. A star marks what is adsorbed. Each fragment is alone in its cell on a clean face, where a film that grows is crowded and rough. Energies are electronic, with no zero-point energy unless they say so. The slab is Co48Si96, with its lowest 72 atoms held, in a cell of 1.49 nm² by 27.5 Å, with a dipole correction. Its k-mesh is 2×2 shifted for structures and 3×3 shifted for energies, which are extrapolated from a Gaussian smearing of 0.2 eV. Each energy had a search for lower electronic states. rev-vdW-DF2's also tested for a magnet, and the other methods have spin only where it found one. Free molecules and solids were relaxed in rev-vdW-DF2 too, in cells and meshes of their own, and each method has one cutoff for them and the slab. Atoms count as bonded within 1.22 times the sum of their covalent radii plus 0.1 Å, and hollows of different stacking aren't told apart. Wavenumbers are with the slab held still, so by the reduced mass the stretch of a bond to one of its atoms is too low, by up to about half where that atom is much the lighter.", "search": "The learned potential PET-MAD relaxed 112 starts, which were made by docking it at random sites. It then tried 96 changes to the lowest. Another learned potential relaxed 144 more starts. DFT relaxed 4 of the proposed structures.", "known_errors": ["Against 9 binding energies of H, O and small molecules on Ru, Rh and Ir, derived from measurements, the mean absolute error was 0.33 eV (29% of the mean size) in rev-vdW-DF2, 0.49 (43%) in r²SCAN+rVV10, 0.33 (29%) in optB88-vdW and 0.29 (25%) in RPBE. In rev-vdW-DF2, all of them were too strong. RPBE's error is mostly that of NH₃ and two alkanes, which it binds too weakly or not at all. In rev-vdW-DF2, 7 differences between them of over 0.2 eV (0.61 on average) were 25% off, and 100% had the right sign. So rev-vdW-DF2 missed our pass mark (0.2 eV and 25%, with differences under 50% off and 85% right in sign). Trends between faces are barely tested. No measured case had a halogen, a precursor or a large ligand, or was on Mo or a compound.", "In all 26 whole reactions that were checked against tabulated enthalpies (of metal halides, carbonyls and RuO₄), all four methods put the way from the gaseous precursor to the film too far uphill, by a mean 1.6 to 1.9 eV a molecule (47% to 57% of the mean size). Their spread doesn't show this error, and how it's shared among the steps is unknown.", "A random 75 early fragments were searched again, about three times as hard and from another seed. In rev-vdW-DF2 that found a state over 0.1 eV lower (3% of a mean formation energy) in 6 of them, by at most 0.8 eV. The larger ones among them had had about 50 to 65 starts on PET-MAD, where later ones have 112."], "first_starts_that_became_something_else_on_PET-MAD": {"CoH(PF2)(PF3)2* + F*": 27, "CoH(PF2)2(PF3)* + 2 F*": 9, "CoH(PF)(PF3)2* + 2 F*": 8, "CoH(PF2)3* + 3 F*": 3, "others": 13}, "formation_energy_eV": {"reaction": "Co(solid) + 9 HF(g) + 3 PH3(g) → CoH(PF3)3* + 8.5 H2(g)", "rev-vdW-DF2": -7.02, "r²SCAN+rVV10": -7.67, "optB88-vdW": -7.47, "RPBE": -4.16, "range": "3.51 eV, 53% of their mean size (0.65 eV without RPBE)", "signs": "agree"}, "in_rev-vdW-DF2": {"bonded": "Co to 1 Co and 2 Si; H to 1 Co", "bonds_to_the_slab_Å": {"Co1–Si(s)": [2.58, 2.6], "Co1–Co(s)": [2.64], "H14–Co(s)": [1.7]}, "own_bonds_Å": {"Co1–P3": 2.1, "F2–P3": 1.58, "P3–F4": 1.58, "P3–F5": 1.58, "Co1–P7": 2.1, "F6–P7": 1.58, "P7–F8": 1.58, "P7–F9": 1.58, "Co1–P11": 2.1, "F10–P11": 1.58, "P11–F12": 1.59, "P11–F13": 1.58, "Co1–H14": 1.65}, "bader_charge_e": -0.39, "bader_charges_e": {"Co1": -0.0, "F2": -0.79, "P3": 2.35, "F4": -0.8, "F5": -0.81, "F6": -0.79, "P7": 2.35, "F8": -0.8, "F9": -0.81, "F10": -0.81, "P11": 2.33, "F12": -0.79, "F13": -0.81}, "work_function_eV": {"clean": 5.15, "with_it": 5.33}, "d_band_centre_of_the_bonded_atoms_when_clean_eV": -1.25, "largest_move_of_a_slab_atom_Å": 0.19, "wavenumbers_cm-1": "17 24 38 39 44 48 68 78 80 83 93 129 172 187 197 206 207 210 297 310 323 335 339 356 363 375 377 482 483 494 574 787 790 799 807 812 815 824 827 863 1084 1167", "structure_Å": "Co1 0.00 0.00 1.94; F2 -1.06 1.39 4.58; P3 -0.81 1.61 3.03; F4 -0.02 2.97 3.17; F5 -2.23 2.19 2.67; F6 -1.07 -1.39 4.58; P7 -0.80 -1.61 3.04; F8 -0.01 -2.97 3.18; F9 -2.22 -2.20 2.67; F10 2.89 1.21 2.81; P11 1.87 0.01 2.89; F12 1.74 -0.01 4.47; F13 2.92 -1.18 2.80; H14 -1.34 -0.01 0.99; Co(s) -0.72 -0.01 -0.60; Si(s) 0.50 -1.80 0.15; Si(s) 0.50 1.79 0.15"}, "run_times": ["a search for a fragment's poses with the learned potential PET-MAD (158 atoms): 1,597 s on 16 vCPUs (AMD EPYC).", "relaxations with a learned potential, and not DFT (158 atoms): 39 s on one shared H100.", "rev-vdW-DF2 relaxation of a slab, 5 runs (144 to 158 atoms): 66 to 854 s each on 16 vCPUs (AMD EPYC, Intel Xeon).", "rev-vdW-DF2 single point on a slab, with a search for lower electronic states, 3 runs (144 to 158 atoms): 46 to 663 s each on 16 vCPUs (AMD EPYC).", "r²SCAN+rVV10 single point on a slab, with a search for lower electronic states, 2 runs (144 to 158 atoms): 345 to 595 s each on 16 vCPUs (AMD EPYC, Intel Xeon).", "optB88-vdW single point on a slab, with a search for lower electronic states, 2 runs (144 to 158 atoms): 103 to 118 s each on 16 vCPUs (AMD EPYC).", "RPBE single point on a slab, with a search for lower electronic states, 2 runs (144 to 158 atoms): 107 to 167 s each on 16 vCPUs (AMD EPYC, Intel Xeon).", "rev-vdW-DF2 force constants of an adsorbate by finite differences in the DFT code, 3 runs (158 atoms): 751 to 1,573 s each on 16 vCPUs (AMD EPYC, Intel Xeon)."]}